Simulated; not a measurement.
{"formula": "TaMnB2", "space_group": "Pnma", "property": "altermagnetism and spin splitting", "method": {"name": "r²SCAN", "program": "The DFT code and BoltzTraP2 26.3.1", "known_error": "Its classing of a given order agreed with a second analysis for all 137 antiferromagnets in our tests, and r²SCAN overstated the largest splitting by 40% in the one metal that we set against photoemission (Yang et al., arXiv:2405.12575)."}, "notes": ["In the calculated order, spins are parallel out to 3.06 Å, and opposed in all of the Mn–Mn pairs at 3.87 Å and in 2/3 at 4.94 Å. The real crystal's pattern can be another.", "The remaining notes are on the crystal's structure and ground state.", "r²SCAN can give a metal moments that are too large, or that the real one lacks, and can choose the wrong order."], "structure": {"cell": {"a": 6.149, "b": 3.063, "c": 8.288}, "sites": [["Ta", "4c", 0.1362, 0.25, 0.1311], ["Mn", "4c", 0.4899, 0.25, 0.8919], ["B", "4c", 0.1616, 0.25, 0.8282], ["B", "4c", 0.2447, 0.25, 0.4224]], "relaxed_in": "r²SCAN", "starting_structure": "a calculated one from the Alexandria database"}, "values": {"is_altermagnet": true, "largest_spin_moment_within_a_sphere_μB": 1.6, "wave_type": "d", "mean_splitting_in_the_top_1_eV_of_filled_states_eV": 0.072, "mean_splitting_in_the_bottom_1_eV_of_empty_states_eV": 0.073, "largest_splitting_in_those_filled_states_eV": 0.458, "largest_spin_polarisation_of_a_current_percent": 25, "is_clearly_below_other_sorts_of_order": null, "best_other_order_less_best_altermagnet_meV_per_magnetic_atom": 7.0}, "ground_state": {"method": "r²SCAN", "program": "dft", "energy_above_hull_meV_per_atom": 101, "magnetic_order": "antiferromagnetic"}, "notes_on_the_results": {"notes": ["It is an altermagnet, of d-wave type. No translation or inversion takes one spin's atoms to the other's, but a twofold screw rotation does. So the two spins' bands are split, with a sign that changes across two surfaces through Γ. Of the orders that were searched, the best that isn't an altermagnet lies 7 meV per Mn higher. That compares the best order of each sort on the structure and k-points of the search's rougher runs, and so leaves out what each gains by relaxing. An order that alternates from cell to cell is no altermagnet. For each of the 7 distinct ways to double the cell, the one that is most like this order was also run, with no atom moved from this order's own relaxed structure. The lowest of those, which alternates across the (101) planes, lies 7 meV per Mn higher. The energy that is given for the best other order counts the lowest of the doubled cells too.", "The splittings leave out spin–orbit coupling, and are between each band and the same band of the other spin at its k-point. A mean splitting is over a mesh of 1,009 k-points that is skewed to keep off the planes where symmetry allows no splitting. The largest splitting found in the top 1 eV of the filled states is 0.46 eV, between −0.54 and −0.08 eV from the Fermi level, at a point near k = (0.18, 0.39, 0.21). Bands are paired in order of energy, which understates a splitting where they cross. By BoltzTraP2, at 300 K and with one relaxation time for both spins, a current is polarised by up to 25%, one way along [1 0 1] and the other way along [1 0 −1]. Here k is in the reciprocal axes of the conventional cell."]}, "run_times": {"this_property": ["r²SCAN single point with band energies (16 atoms, 560 k-points, bands at 504 k-points, spin-polarised): 40 s on 16 vCPUs (AMD EPYC).", "BoltzTraP2, band interpolation and Boltzmann transport for one spin (16 atoms, 7 bands, 349 irreducible k-points): 3 s on 16 vCPUs (AMD EPYC).", "r²SCAN single point, 8 runs (spin-polarised): from 15 s (16 atoms, 288 k-points) to 29 s (32 atoms, 144 k-points) on 16 vCPUs (AMD EPYC), summing to 2.7 min.", "Together these used 55 vCPU-minutes."]}}